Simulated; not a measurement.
{"formula": "Mn(SeO3)2", "space_group": "P2_1/c", "property": "band gap and magnetic moments under pressure", "method": {"name": "r²SCAN+U (U = 1.7 eV on Mn), from cells of slightly less and more volume with the shape and atoms relaxed, at 0 K", "program": "dft", "known_error": "In our tests of r²SCAN on nine mostly stiff crystals without moments, the gap's dE/d ln V was on average 1.0 eV from the measured one and its dE/dP 7 meV per GPa, though a soft crystal's error per GPa can be many times that, and those tests say nothing of a magnet's slopes."}, "notes": ["The remaining notes are on the crystal's structure and ground state.", "In our tests on oxides, the gap in r²SCAN with a U missed measured ones by 0.5 eV on average, and was about as often too wide as too narrow.", "r²SCAN+U can choose the wrong magnetic order, or give one to a crystal that really has none."], "caution": "Some of these results are doubtful; see the notes after them.", "values": {"gap_slope_with_pressure_meV_per_GPa": null, "gap_slope_with_log_volume_eV": null, "least_direct_gap_slope_with_log_volume_eV": null, "log_moment_slope_with_log_volume": 0.14, "hydrostatic_bulk_modulus_GPa": 36.3}, "structure": {"cell": {"a": 5.074, "b": 6.812, "c": 8.817, "beta": 124.28}, "sites": [["Mn", "2a", 0, 0, 0], ["Se", "4e", 0.3126, 0.1733, 0.7989], ["O", "4e", 0.1946, 0.0863, 0.2451], ["O", "4e", 0.2866, 0.7172, 0.5862], ["O", "4e", 0.2922, 0.1603, 0.9881]], "relaxed_in": "r²SCAN+U (U = 1.7 eV on Mn)", "starting_structure": "a calculated one from the Materials Project"}, "ground_state": {"method": "r²SCAN+U", "program": "dft", "energy_above_hull_meV_per_atom": 0, "band_gap_eV": 2.01, "magnetic_order": "ferromagnetic"}, "notes_on_the_results": {"notes": ["With 2% less and more volume (steps of 0.02 in ln V), and the shape and atoms relaxed, in the same magnetic order, the pressure changes by +0.73 and −0.72 GPa, which is a bulk modulus of 36.3 GPa. Each 1% of volume changes a by 0.08%, b by 0.72% and c by 0.20%, and the angles too.", "The r²SCAN+U gap changes by +33 meV when squeezed and by −42 meV when stretched. Those make no single slope. The squeezed side alone gives a dE/d ln V of −1.65 eV and the stretched side −2.09, and neither counts as a result.", "The least direct gap changes by +53 meV when squeezed and by −61 meV when stretched. Those make no single slope. The squeezed side alone gives a dE/d ln V of −2.65 eV and the stretched side −3.07, and neither counts as a result.", "The integral of the spin density's size, which is 0.39 μB per atom, changes by −0.26% when squeezed and by +0.30% when stretched, so d ln m/d ln V is 0.14. The net moment doesn't change."]}, "run_times": {"this_property": ["r²SCAN+U relaxation in a fixed cell, 9 runs (18 atoms, 160 k-points, spin-polarised): from 26 s (2 steps) to 50 s (6 steps) on 16 vCPUs (AMD EPYC), summing to 5.8 min.", "r²SCAN+U single point with band energies, 3 runs (18 atoms, 160 k-points, spin-polarised): from 21 s (bands at 62 k-points) to 26 s (bands at 61 k-points) on 16 vCPUs (AMD EPYC), summing to 70 s.", "Together these used 1.8 vCPU-hours."]}}